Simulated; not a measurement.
{"formula": "Sc6NpO12", "space_group": "R-3", "property": "magnetic ground state among collinear orders", "method": {"name": "r²SCAN", "program": "dft", "known_error": "On compounds of Ce, Yb and the actinides in our tests, it told rightly whether a magnet has a net moment or is an antiferromagnet in 29 of 41, and gave moments to 30 of 43 that have no magnetic order."}, "notes": ["The moments are spins alone, and a site's is that within a sphere whose radius is about 0.4 of its atom's shortest bond.", "A label such as O1 counts that element's sites, in the structure's order.", "The values with spin–orbit coupling rest on a further run, with no atom moved and the spins started along c. All the others leave it out. A small change in an actinide's spin doesn't show that the coupling matters little.", "A partly filled 5f shell has several states in r²SCAN, and a calculation can end in one that is up to 0.1 eV per atom above the lowest, with another gap and another ranking of the magnetic orders.", "The moments on neptunium are the spins alone, without the orbital moment, which opposes the spin and is usually as large or larger. The real moments on neptunium, and their order, may be quite different, or they may vanish.", "r²SCAN puts the filled 5f levels of neptunium too high and the empty ones too low, so the real gap may be much wider than r²SCAN's, as it was by 1.5 to 2 eV in our tests of three dioxides.", "With spin–orbit coupling a gap in r²SCAN is usually too narrow, so it needn't be nearer the real one than the gap without."], "caution": "Some of these results are doubtful; see the notes after them.", "values": {"magnetic_order": "ferromagnetic", "kind_of_order_is_decided_in_this_method": false, "net_moment_μB_per_formula_unit": 1.0, "magnetisation_T": 0.052, "site_moments_μB": {"Np": 1.01, "O1": -0.04}, "with_spin_orbit": {"sizes_of_spin_moments_μB": {"Np": 0.93}, "net_spin_moment_μB_per_formula_unit": 0.94}, "without_it_on_the_same_k_points": {"sizes_of_spin_moments_μB": {"Np": 1.01}, "net_spin_moment_μB_per_formula_unit": 1.0}, "list_of_orders": [{"order": "parallel spins", "energy_meV_per_magnetic_atom": 0}, {"order": "spins opposed in all of the Np–Np pairs at 6.17 Å", "energy_meV_per_magnetic_atom": 0.0}, {"order": "spins opposed in 1/3 of the Np–Np pairs at 6.17 Å", "energy_meV_per_magnetic_atom": 0.1}, {"order": "spins opposed in 2/3 of the Np–Np pairs at 6.17 Å", "energy_meV_per_magnetic_atom": 0.1}]}, "structure": {"cell": {"a": 9.405, "c": 8.795}, "sites": [["Sc", "18f", 0.0286, 0.2455, 0.6363], ["Np", "3a", 0, 0, 0], ["O", "18f", 0.0212, 0.1955, 0.8779], ["O", "18f", 0.0228, 0.2137, 0.3925]], "relaxed_in": "r²SCAN", "starting_structure": "a calculated one from the Alexandria database"}, "ground_state": {"method": "r²SCAN", "program": "dft", "energy_above_hull_meV_per_atom": 0}, "notes_on_the_results": {"notes": ["By their coarse meshes of k-points, the list's energies can be several meV off.", "The lowest orders that were compared lie within 1 meV per magnetic atom of each other, so in this method the crystal would order only below about 10 K, if at all, unless other pairs of spins couple more strongly.", "The magnetic order is undecided, since the lowest states are too close to rank with confidence. One of them has opposed spins and no net moment, and the values are for another.", "This is the lowest state found from five collinear starts. The list's distances and energies, per Np, are from rougher runs with fewer k-points, on the structure relaxed from parallel spins. With the full k-points, and relaxed only where that promised a gain, the best other state lies 0.2 meV per Np higher. The list leaves out the state without moments, which lies at +646."]}}